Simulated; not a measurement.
{"formula": "PbUO4", "space_group": "Pbcm", "property": "phonon spectrum", "method": {"name": "harmonic phonons by finite displacements in r²SCAN", "program": "The DFT code for the forces and phonopy 4.13 for the interpolation, with our own scripts for the force constants and sums", "known_error": "In our tests of r²SCAN on insulators without moments, the highest optical frequency at Γ, without any longitudinal shift, was typically 1.3% from the measured one (91 crystals) and the entropy at 298 K 1.2% (62), with nine in ten within about 6 and 4%, but one soft polar mode was 30% too low."}, "notes": ["The force constants are from frozen waves at 8 distinct wavevectors, on a superlattice that is at least 11 Å across.", "The LO–TO splitting is from Born charges and ε∞ found by perturbation theory with r²SCAN.", "The optical frequencies at Γ are without the shift of the longitudinal modes.", "The sums over the modes are given whether or not the crystal survives to each temperature, and leave out anharmonicity and thermal expansion.", "An instability between the calculated wavevectors could be missed, as could a weak one to a uniform strain.", "The Debye temperature is that of a Debye spectrum with the same mean frequency, and can lie far from the usual one, which rests on the sound waves.", "The dispersion's lines are in the reciprocal axes of the conventional cell, and run from Γ up to the wave that doubles the primitive cell. A point with * is interpolated, which is least sure for the lowest branches, and can make a real mode imaginary. At ζ = 0 the longitudinal modes have their shift for that direction.", "Wavevectors q are in the reciprocal axes of the conventional cell.", "The vibrations are calculated without spin–orbit coupling, which can shift them with such heavy atoms.", "The remaining notes are on the crystal's structure and ground state.", "Where empty 5f levels set the gap, that in r²SCAN can be far narrower than a hybrid functional's, and we haven't tested it against measurement.", "With spin–orbit coupling a gap in r²SCAN is usually too narrow, so it needn't be nearer the real one than the gap without."], "values": {"has_imaginary_modes": false, "highest_frequency_cm-1": 793, "optical_frequencies_at_gamma_cm-1": [36, 39, 47, 47, 49, 55, 63, 68, 68, 69, 71, 73, 76, 86, 86, 94, 96, 96, 125, 153, 155, 157, 174, 185, 193, 195, 204, 205, 208, 215, 217, 219, 220, 223, 228, 230, 236, 241, 245, 257, 280, 281, 282, 282, 290, 301, 328, 329, 334, 350, 363, 365, 371, 379, 408, 413, 424, 425, 427, 443, 464, 617, 646, 676, 693, 698, 718, 732, 743], "highest_longitudinal_frequency_at_gamma_cm-1": 793, "frequencies_at_zone_boundary_cm-1": {"q = (0, 1/2, 0)": [30, 30, 37, 37, 46, 46, 59, 59, 61, 61, 65, 65, 70, 70, 83, 83, 87, 87, 114, 114, 121, 121, 124, 124, 159, 159, 177, 177, 196, 196, 208, 208, 214, 214, 221, 221, 227, 227, 248, 248, 260, 260, 265, 265, 291, 291, 301, 301, 324, 324, 324, 324, 350, 350, 355, 355, 377, 377, 422, 422, 459, 459, 502, 502, 632, 632, 694, 694, 733, 733, 733, 733], "q = (1/2, 0, 0)": [32, 33, 37, 41, 43, 45, 45, 54, 54, 57, 65, 70, 74, 76, 77, 94, 99, 107, 108, 109, 112, 130, 136, 142, 161, 163, 165, 175, 182, 189, 195, 202, 210, 210, 211, 212, 219, 221, 240, 240, 244, 258, 270, 283, 286, 300, 302, 310, 310, 318, 328, 334, 344, 345, 358, 385, 400, 401, 408, 420, 423, 427, 428, 481, 648, 649, 656, 713, 720, 739, 744, 783], "q = (0, 0, 1/2)": [35, 35, 36, 36, 48, 48, 53, 53, 58, 58, 68, 68, 70, 70, 90, 90, 97, 97, 114, 114, 121, 121, 137, 137, 150, 150, 176, 176, 197, 197, 209, 209, 218, 218, 226, 226, 229, 229, 233, 233, 252, 252, 276, 276, 291, 291, 298, 298, 330, 330, 330, 330, 345, 345, 359, 359, 380, 380, 412, 412, 456, 456, 488, 488, 660, 660, 692, 692, 712, 712, 738, 738], "q = (1/2, 1/2, 0)": [35, 35, 46, 46, 48, 48, 58, 58, 59, 59, 62, 62, 76, 76, 90, 90, 97, 97, 121, 121, 123, 123, 125, 125, 163, 163, 174, 174, 176, 176, 190, 190, 212, 212, 214, 214, 219, 219, 245, 245, 263, 263, 278, 278, 291, 291, 312, 312, 324, 324, 326, 326, 351, 351, 352, 352, 380, 380, 417, 417, 427, 427, 457, 457, 652, 652, 707, 707, 735, 735, 738, 738], "q = (1/2, 0, 1/2)": [36, 36, 40, 40, 50, 50, 55, 55, 57, 57, 67, 67, 80, 80, 93, 93, 104, 104, 114, 114, 125, 125, 139, 139, 156, 156, 159, 159, 176, 176, 199, 199, 202, 202, 207, 207, 231, 231, 243, 243, 269, 269, 276, 276, 296, 296, 300, 300, 313, 313, 334, 334, 354, 354, 364, 364, 380, 380, 416, 416, 440, 440, 443, 443, 653, 653, 712, 712, 717, 717, 751, 751], "q = (0, 1/2, 1/2)": [41, 41, 41, 41, 51, 51, 51, 51, 65, 65, 65, 65, 87, 87, 87, 87, 102, 102, 102, 102, 129, 129, 129, 129, 169, 169, 169, 169, 175, 175, 175, 175, 230, 230, 230, 230, 243, 243, 243, 243, 267, 267, 267, 267, 300, 300, 300, 300, 321, 321, 321, 321, 356, 356, 356, 356, 378, 378, 378, 378, 486, 486, 486, 486, 667, 667, 667, 667, 731, 731, 731, 731], "q = (1/2, 1/2, 1/2)": [42, 42, 42, 42, 54, 54, 54, 54, 63, 63, 63, 63, 91, 91, 91, 91, 117, 117, 117, 117, 122, 122, 122, 122, 159, 159, 159, 159, 177, 177, 177, 177, 207, 207, 207, 207, 249, 249, 249, 249, 276, 276, 276, 276, 294, 294, 294, 294, 323, 323, 323, 323, 361, 361, 361, 361, 382, 382, 382, 382, 446, 446, 446, 446, 685, 685, 685, 685, 734, 734, 734, 734]}, "dispersion_cm-1": {"(ζ, 0, 0)": {"ζ = 0": [0, 0, 0, 36, 39, 47, 47, 49, 55, 63, 68, 68, 69, 71, 73, 76, 86, 86, 94, 96, 125, 138, 155, 157, 162, 175, 185, 193, 195, 204, 205, 209, 215, 219, 220, 220, 223, 228, 231, 236, 241, 245, 257, 280, 281, 282, 283, 290, 303, 329, 334, 350, 357, 363, 365, 371, 404, 408, 413, 424, 425, 427, 443, 464, 617, 646, 693, 698, 718, 732, 743, 793], "ζ = 1/4*": [23, 26, 35, 38, 38, 45, 50, 54, 55, 62, 65, 71, 73, 73, 75, 77, 88, 89, 102, 102, 128, 131, 145, 153, 159, 173, 174, 183, 191, 192, 202, 208, 210, 212, 213, 213, 220, 236, 236, 237, 246, 246, 259, 278, 287, 288, 296, 300, 302, 322, 332, 347, 348, 350, 365, 376, 403, 406, 417, 421, 424, 434, 436, 457, 639, 647, 669, 706, 720, 738, 743, 788], "ζ = 1/2": [32, 33, 37, 41, 43, 45, 45, 54, 54, 57, 65, 70, 74, 76, 77, 94, 99, 107, 108, 109, 112, 130, 136, 142, 161, 163, 165, 175, 182, 189, 195, 202, 210, 210, 211, 212, 219, 221, 240, 240, 244, 258, 270, 283, 286, 300, 302, 310, 310, 318, 328, 334, 344, 345, 358, 385, 400, 401, 408, 420, 423, 427, 428, 481, 648, 649, 656, 713, 720, 739, 744, 783]}, "(0, ζ, 0)": {"ζ = 0": [0, 0, 0, 36, 39, 47, 49, 49, 55, 63, 68, 69, 71, 73, 74, 76, 86, 86, 96, 96, 101, 125, 153, 155, 157, 174, 185, 193, 195, 204, 205, 209, 215, 217, 219, 223, 228, 230, 236, 241, 245, 257, 260, 280, 281, 283, 290, 291, 301, 329, 329, 334, 350, 363, 366, 371, 379, 408, 424, 425, 427, 443, 464, 563, 617, 646, 676, 698, 718, 732, 743, 745], "ζ = 1/4*": [19, 19, 34, 42, 43, 47, 50, 56, 59, 59, 65, 66, 70, 75, 77, 84, 84, 91, 95, 97, 105, 137, 143, 145, 146, 173, 178, 190, 191, 204, 206, 207, 210, 216, 216, 225, 227, 234, 243, 245, 251, 256, 269, 272, 277, 289, 293, 303, 307, 327, 328, 336, 342, 354, 361, 373, 377, 389, 422, 423, 453, 454, 463, 545, 622, 642, 682, 699, 723, 732, 740, 740], "ζ = 1/2": [30, 30, 37, 37, 46, 46, 59, 59, 61, 61, 65, 65, 70, 70, 83, 83, 87, 87, 114, 114, 121, 121, 124, 124, 159, 159, 177, 177, 196, 196, 208, 208, 214, 214, 221, 221, 227, 227, 248, 248, 260, 260, 265, 265, 291, 291, 301, 301, 324, 324, 324, 324, 350, 350, 355, 355, 377, 377, 422, 422, 459, 459, 502, 502, 632, 632, 694, 694, 733, 733, 733, 733]}, "(0, 0, ζ)": {"ζ = 0": [0, 0, 0, 36, 47, 47, 49, 55, 62, 63, 68, 68, 69, 71, 76, 79, 86, 86, 94, 96, 99, 125, 153, 155, 157, 174, 185, 195, 200, 204, 205, 209, 215, 217, 220, 223, 228, 231, 233, 236, 245, 257, 269, 280, 281, 282, 283, 290, 301, 329, 329, 334, 350, 363, 365, 371, 379, 412, 413, 424, 427, 443, 464, 528, 646, 676, 693, 697, 698, 718, 732, 743], "ζ = 1/4*": [17, 19, 38, 40, 47, 48, 49, 54, 61, 64, 66, 67, 68, 71, 85, 88, 88, 94, 96, 100, 103, 132, 144, 146, 157, 165, 177, 189, 196, 198, 206, 210, 216, 223, 223, 228, 229, 229, 232, 236, 244, 257, 269, 280, 287, 288, 288, 290, 316, 327, 329, 334, 344, 361, 361, 366, 378, 398, 412, 413, 444, 458, 462, 517, 650, 671, 693, 693, 705, 717, 734, 741], "ζ = 1/2": [35, 35, 36, 36, 48, 48, 53, 53, 58, 58, 68, 68, 70, 70, 90, 90, 97, 97, 114, 114, 121, 121, 137, 137, 150, 150, 176, 176, 197, 197, 209, 209, 218, 218, 226, 226, 229, 229, 233, 233, 252, 252, 276, 276, 291, 291, 298, 298, 330, 330, 330, 330, 345, 345, 359, 359, 380, 380, 412, 412, 456, 456, 488, 488, 660, 660, 692, 692, 712, 712, 738, 738]}}, "density_of_states": {"bin_width_cm-1": 40, "percent_of_modes": [4, 15, 10, 6, 8, 10, 8, 7, 7, 5, 4, 3, 1, 0, 0, 0, 3, 3, 5, 0]}, "mean_frequency_cm-1": 266, "mean_frequency_by_element_cm-1": {"Pb": 65, "U": 158, "O": 342}, "debye_temperature_of_the_mean_frequency_K": 509, "widest_gap_cm-1": 54, "branch_groups": [{"branches": 64, "range_cm-1": [0, 563], "kinetic_energy_percent": {"O": 63, "Pb": 19, "U": 18}}, {"branches": 8, "range_cm-1": [617, 793], "kinetic_energy_percent": {"O": 93}}], "zero_point_energy_meV_per_atom": 49.4, "vibrational_free_energy_meV_per_atom": {"50 K": 49, "100 K": 45, "200 K": 28, "298 K": 3, "600 K": -114, "1000 K": -326}, "vibrational_entropy_J_per_K_mol_atoms": {"50 K": 4.2, "100 K": 10.4, "200 K": 20.9, "298 K": 28.7, "600 K": 44.5, "1000 K": 56.9}, "isochoric_heat_capacity_J_per_K_mol_atoms": {"50 K": 6.3, "100 K": 11.9, "200 K": 18.2, "298 K": 21.0, "600 K": 23.7, "1000 K": 24.5}, "isochoric_specific_heat_at_298_K_J_per_g_K": 0.248, "mean_on_site_force_constant_N_per_m": {"Pb": 77, "U": 619, "O": 142}, "rms_displacement_along_one_axis_at_298_K_Å": {"Pb": 0.117, "U": 0.069, "O": 0.113}, "rms_displacement_along_one_axis_at_0_K_Å": {"Pb": 0.039, "U": 0.027, "O": 0.065}, "rms_displacement_by_axis_at_298_K_Å": {"Pb": {"a": 0.106, "b": 0.104, "c": 0.138}, "U": {"a": 0.077, "b": 0.064, "c": 0.065}, "O": {"a": 0.109, "b": 0.111, "c": 0.118}}}, "structure": {"cell": {"a": 5.586, "b": 7.98, "c": 8.248}, "sites": [["Pb", "4d", 0.4947, 0.2049, 0.25], ["U", "4a", 0, 0, 0], ["O", "4c", 0.8425, 0.25, 0], ["O", "4d", 0.1357, 0.0395, 0.25], ["O", "8e", 0.2963, 0.0863, 0.5782]], "relaxed_in": "r²SCAN", "starting_structure": "a calculated one from the Materials Project"}, "ground_state": {"method": "r²SCAN", "program": "dft", "energy_above_hull_meV_per_atom": 0, "magnetic_order": "none"}, "notes_on_the_results": {"notes": ["The zone's boundary is listed only where a wave doubles the cell. The softest mode there has 85% of its kinetic energy on Pb and 12% on U, and moves the atoms mostly along c. Pb moves furthest."]}, "run_times": {"this_property": ["r²SCAN single point (24 atoms, 64 k-points): 44 s on 4 vCPUs (AMD EPYC).", "r²SCAN single point, 92 runs: from 16 s (24 atoms, 64 k-points) to 70 s (48 atoms, 32 k-points) on 16 vCPUs (AMD EPYC), summing to 56 min.", "r²SCAN DFPT permittivity and Born charges with their ground state (24 atoms, 48 k-points, 192-point k-mesh for the field's response in a reduced basis): 4.2 min on 16 vCPUs (AMD EPYC).", "phonopy, phonon spectrum and thermal properties from given force constants (24 atoms): 4 s on 4 vCPUs (AMD EPYC).", "phonopy, phonon density of states from given force constants (24 atoms): 3 s on 4 vCPUs (AMD EPYC).", "phonopy, phonon dispersion from given force constants (24 atoms): 2 s on 4 vCPUs (AMD EPYC).", "Together these used 16 vCPU-hours."]}}